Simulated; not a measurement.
{"material": "Fm-3m Ir(111) on P4₁32 Nb₃Al₂C(110)", "family": "joints between two conductors", "design": {"substrate": "Nb3Al2C", "film": "Ir", "fit": 1}, "method": "One abrupt interface between two stoichiometric slabs in vacuum, at 0 K, with the film strained to the substrate. Indices are on the axes of each space group's standard setting. Each crystal was relaxed beforehand in r²SCAN+rVV10 in VASP. The learned potential PET-MAD ranked its faces and endings, and with D3 chose the arrangement, and but for magnetic metals and some other magnets set the film's thinning and inner displacements and each slab's far face, which DFT holds as they are. r²SCAN+rVV10 in our DFT code (PAW, 480 eV, dipole correction) relaxed up to 6 Å on each side of the interface, and the same atoms of each slab alone, for up to three pairs of endings. The values are those of the pair with the highest work of separation less the cost of its two cuts, which is the potential's less what the bare slabs gain in DFT.", "check_against_measurements": {"summary": "The works were compared with published values for 30 pairs. The 6 pairs of solid elements, whose values rest on estimated surface energies, were 0.27 J/m² off (root mean square), but the 24 of a metal on a carbide, nitride or boride, mostly measured as liquid drops and then raised by 28% (the median by which the solid metals' calculated surface energies exceed their liquids' measured surface tensions), were 1.3 J/m² too high on average, and their differences hardly beat predicting none (1.15 against 1.26 J/m²). The work functions of 41 faces, nearly all of elements, were 0.31 eV off, and 0.11 eV too low on average. Works between other compounds, and the distance, are unchecked. About a fifth of the library was added after this comparison: most of its magnets, ordered alloys and semimetals, every crystal of over 24 atoms, and those with Pr, Nd or a noble gas.", "properties": {"work of separation": {"bar": "missed, with an error in a change of 1.18 J/m², against a bar of 0.45 and 1.44 for predicting no change", "least_change_taken_as_resolved": "1.45 J/m²"}, "contact potential": {"bar": "missed, with an error in a change of 0.41 eV, against a bar of 0.30 and 0.82 for predicting no change", "least_change_taken_as_resolved": "0.45 eV"}}}, "warnings": ["Nothing tests how far the two crystals would react in time, or whether this interface could be grown. Other faces, endings or oxygen contents can give very different values."], "caution": "Some of these results are doubtful; see the notes after them.", "substrate": {"formula": "Nb3Al2C", "space_group": "P4_132", "lattice_lengths_A": [7.081, 7.081, 7.081], "face": "(110)", "cells_in_the_ending": 1, "outer_planes_before_relaxing": "Nb₂Al₂, Nb₂Al₂ at 1.0 Å, Al₂C at 1.8 Å, Nb₂ at 2.2 Å", "on_the_relaxed_bare_face": "each element's outermost atom lies at a depth of 0.0 Å for Al, 0.2 Å for Nb and 1.8 Å for C", "bare_work_function_eV": 4.0}, "film": {"formula": "Ir", "space_group": "Fm-3m", "lattice_lengths_A": [3.833, 3.833, 3.833], "face": "(111)", "cells_in_the_ending": 1, "outer_planes_before_relaxing": "Ir, Ir at 2.2 Å", "note": "The lattice lengths are the unstrained crystal's, and the bare levels the strained film's.", "bare_work_function_eV": 5.62}, "fit": "11 cells of Ir(111) on 1 of Nb₃Al₂C(110), with [2-31] along [001], in 70.9 Å² and 138 atoms; the film is strained by +4.0% and −2.5% in the plane and −0.3% along its normal", "values": {"work_of_separation_J_per_m2": 4.94, "shortest_distance_across_A": 2.39, "contact_potential_eV": 1.61}, "standard_errors": {"work_of_separation_J_per_m2": 0.14, "contact_potential_eV": 0.06, "shortest_distance_across_A": 0.17}, "definitions": {"work_of_separation_J_per_m2": "The energy to part the interface into two relaxed slabs, with the film still strained.", "shortest_distance_across_A": "The shortest distance between an atom of the substrate and one of the film.", "contact_potential_eV": "The film's work function less the substrate's, on the bare faces that join.", "standard_errors": "Rough allowances for tied endings, a field in a slab, charge in r²SCAN's bands or a semimetal's gap on the k-mesh. They aren't statistical, and leave out the method's own error."}, "search": ["the learned potential PET-MAD, with D3's dispersion, relaxed 48 placings of 3 pairs of endings, and has a work of separation of 5.15 J/m² for this one", "Nb₃Al₂C ends, before relaxing and in one cell of its face, in Nb₂Al₂, Nb₂Al₂ at 1.0 Å, Al₂C at 1.8 Å, Nb₂ at 2.2 Å"], "other_endings": ["in the same DFT with Nb₃Al₂C ending in Nb₂Al₂, Al₂C at 0.8 Å, Nb₂ at 1.3 Å, Nb at 1.7 Å, which ranks 0.14 J/m² behind: contact potential +1.49 eV and work of separation 4.65 J/m², with a bare work function of 4.12 eV for Nb₃Al₂C and Ir–C nearest across (its joined cell's furthest atom, of Ir, moved 0.51 Å)", "in the same DFT with Nb₃Al₂C ending in Al₂C, Nb₂ at 0.4 Å, Nb at 0.8 Å, Nb₂C₂ at 1.3 Å, which ranks 0.31 J/m² behind: contact potential +1.32 eV and work of separation 4.61 J/m², with a bare work function of 4.30 eV for Nb₃Al₂C and Ir–C nearest across (its joined cell's furthest atom, of Nb, moved 0.46 Å)", "another pair of endings ties with the first, in this ranking or in the potential's alone, so its values could have come first"], "bonding": "shortest distance across 2.39 Å (Ir–Al, the film's atom first); contacts within 1.17 times their covalent radii and 0.7 Å of both atoms' shortest: Ir–Al 19.7 per nm² at 2.39–2.87 Å, Ir–Nb 26.8 per nm² at 2.50–3.09 Å", "structure": {"cell_A": [[7.081, 0.0, 0.0], [0.0, 10.014, 0.0], [0.0, 0.0, 40.32]], "symbols": "Al Al C Nb Nb Nb Nb Nb C C Nb Nb Nb Al Al C Al Al Nb Nb Nb Nb Al Al Al Al C Nb Nb Nb Nb Nb C C Nb Nb Nb Al Al C Al Al Nb Nb Nb Nb Al Al Al Al C Nb Nb Nb Nb Nb C C Nb Nb Nb Al Al C Al Al Nb Nb Nb Nb Al Al Ir Ir Ir Ir Ir Ir Ir Ir Ir Ir Ir Ir Ir Ir Ir Ir Ir Ir Ir Ir Ir Ir Ir Ir Ir Ir Ir Ir Ir Ir Ir Ir Ir Ir Ir Ir Ir Ir Ir Ir Ir Ir Ir Ir Ir Ir Ir Ir Ir Ir Ir Ir Ir Ir Ir Ir Ir Ir Ir Ir Ir Ir Ir Ir Ir Ir", "substrate_atoms": 72, "positions_from_the_learned_potential_A": [[1.27, 4.2, 6.74], [4.04, 8.32, 6.74], [6.2, 1.25, 6.75], [5.67, 3.36, 7.19], [6.71, 9.15, 7.2], [6.2, 6.26, 7.5], [0.8, 1.71, 7.92], [4.5, 0.8, 7.92], [4.41, 4.96, 7.8], [0.9, 7.56, 7.81], [2.65, 6.26, 8.26], [2.08, 9.17, 8.75], [3.24, 3.34, 8.75], [4.82, 8.2, 9.16], [0.49, 4.32, 9.16], [2.65, 1.25, 9.02], [6.58, 10.01, 9.87], [5.81, 2.51, 9.87], [0.31, 7.1, 9.98], [5.0, 5.41, 9.98], [3.84, 0.43, 10.79], [1.47, 2.07, 10.79], [3.03, 7.5, 10.92], [2.28, 5.02, 10.92], [1.28, 9.3, 11.64], [4.04, 3.21, 11.64], [6.19, 6.26, 11.63], [5.63, 8.36, 12.03], [6.76, 4.16, 12.03], [6.2, 1.25, 12.44], [0.89, 6.71, 12.88], [4.43, 5.81, 12.88], [4.43, 0.0, 12.88], [0.89, 2.5, 12.88], [2.66, 1.25, 13.33], [2.09, 4.16, 13.73], [3.22, 8.36, 13.73], [4.81, 3.21, 14.13], [0.5, 9.31, 14.13], [2.66, 6.26, 14.13], [6.58, 5.01, 14.84], [5.81, 7.51, 14.84], [0.32, 2.1, 14.98], [4.99, 0.4, 14.98], [3.86, 5.4, 15.76], [1.45, 7.12, 15.78], [3.05, 2.5, 15.93], [2.26, 10.01, 15.94], [1.28, 4.3, 16.61], [4.03, 8.22, 16.62], [6.19, 1.26, 16.65], [5.63, 3.35, 17.04], [6.78, 9.17, 17.03], [6.21, 6.26, 17.42], [0.89, 1.7, 17.89], [4.43, 0.79, 17.9], [4.42, 5.01, 17.84], [0.87, 7.53, 17.92], [2.64, 6.25, 18.28], [2.08, 9.17, 18.74], [3.24, 3.34, 18.71], [4.88, 8.19, 19.05], [0.5, 4.33, 19.1], [2.67, 1.25, 19.15], [6.62, 0.02, 19.94], [5.75, 2.59, 19.94], [0.36, 7.05, 20.02], [4.97, 5.4, 19.89], [3.92, 0.49, 20.78], [1.41, 2.06, 20.74], [3.1, 7.37, 20.74], [2.36, 4.88, 20.85], [4.27, 9.9, 33.58], [5.32, 8.7, 31.43], [3.79, 8.4, 29.24], [4.22, 9.91, 27.0], [5.29, 8.7, 24.79], [3.71, 8.6, 22.71], [6.2, 1.71, 33.58], [0.17, 0.5, 31.43], [5.72, 0.21, 29.24], [6.12, 1.74, 26.98], [0.15, 0.56, 24.73], [5.95, 9.87, 22.48], [1.7, 0.8, 33.58], [2.74, 9.61, 31.43], [1.21, 9.31, 29.24], [1.61, 0.79, 27.08], [2.67, 9.59, 24.92], [1.32, 9.12, 21.49], [5.56, 4.44, 33.58], [6.6, 3.24, 31.43], [5.07, 2.94, 29.24], [5.47, 4.45, 26.98], [6.58, 3.31, 24.81], [4.02, 3.15, 21.78], [1.05, 3.53, 33.58], [2.1, 2.33, 31.43], [0.57, 2.03, 29.24], [0.97, 3.58, 27.06], [2.1, 2.28, 25.04], [6.42, 2.28, 22.48], [3.63, 2.62, 33.58], [4.67, 1.42, 31.43], [3.14, 1.12, 29.24], [3.59, 2.63, 27.04], [4.66, 1.42, 24.6], [2.55, 1.07, 22.84], [4.91, 7.17, 33.58], [5.96, 5.97, 31.43], [4.43, 5.67, 29.24], [4.84, 7.18, 26.99], [5.87, 5.94, 24.76], [4.31, 5.76, 22.54], [0.41, 6.26, 33.58], [1.45, 5.06, 31.43], [7.0, 4.76, 29.24], [0.3, 6.31, 27.05], [1.35, 5.18, 24.94], [6.84, 4.81, 21.57], [2.98, 5.35, 33.58], [4.03, 4.15, 31.43], [2.5, 3.85, 29.24], [2.92, 5.37, 27.01], [3.94, 4.09, 24.58], [1.68, 3.6, 22.92], [6.85, 8.99, 33.58], [0.81, 7.79, 31.43], [6.36, 7.49, 29.24], [6.77, 9.02, 27.02], [0.71, 7.82, 24.8], [6.29, 7.35, 22.49], [2.34, 8.08, 33.58], [3.38, 6.88, 31.43], [1.85, 6.58, 29.24], [2.25, 8.09, 27.04], [3.3, 6.9, 24.8], [1.66, 6.52, 22.63]], "relaxed_positions_A": [[1.27, 4.2, 6.74], [4.04, 8.32, 6.74], [6.2, 1.25, 6.75], [5.67, 3.36, 7.19], [6.71, 9.15, 7.2], [6.2, 6.26, 7.5], [0.8, 1.71, 7.92], [4.5, 0.8, 7.92], [4.41, 4.96, 7.8], [0.9, 7.56, 7.81], [2.65, 6.26, 8.26], [2.08, 9.17, 8.75], [3.24, 3.34, 8.75], [4.82, 8.2, 9.16], [0.49, 4.32, 9.16], [2.65, 1.25, 9.02], [6.58, 10.01, 9.87], [5.81, 2.51, 9.87], [0.31, 7.1, 9.98], [5.0, 5.41, 9.98], [3.84, 0.43, 10.79], [1.47, 2.07, 10.79], [3.03, 7.5, 10.92], [2.28, 5.02, 10.92], [1.28, 9.3, 11.64], [4.04, 3.21, 11.64], [6.19, 6.26, 11.63], [5.63, 8.36, 12.03], [6.76, 4.16, 12.03], [6.2, 1.25, 12.44], [0.89, 6.71, 12.88], [4.43, 5.81, 12.88], [4.43, 0.0, 12.88], [0.89, 2.5, 12.88], [2.66, 1.25, 13.33], [2.09, 4.16, 13.73], [3.22, 8.36, 13.73], [4.81, 3.21, 14.13], [0.5, 9.31, 14.13], [2.66, 6.26, 14.13], [6.58, 5.01, 14.84], [5.81, 7.51, 14.84], [0.32, 2.1, 14.98], [4.99, 0.4, 14.98], [3.85, 5.39, 15.78], [1.46, 7.12, 15.79], [3.05, 2.49, 15.93], [2.26, 10.02, 15.94], [1.27, 4.29, 16.62], [4.03, 8.22, 16.61], [6.2, 1.25, 16.66], [5.64, 3.35, 17.07], [6.77, 9.17, 17.06], [6.22, 6.25, 17.41], [0.89, 1.7, 17.91], [4.41, 0.79, 17.88], [4.43, 5.03, 17.86], [0.84, 7.5, 17.93], [2.63, 6.24, 18.31], [2.07, 9.15, 18.73], [3.25, 3.34, 18.74], [4.86, 8.18, 19.06], [0.49, 4.34, 19.13], [2.65, 1.24, 19.19], [6.64, -0.03, 19.94], [5.77, 2.52, 19.91], [0.33, 7.08, 20.04], [4.99, 5.38, 19.92], [3.92, 0.43, 20.74], [1.44, 2.06, 20.82], [3.09, 7.44, 20.76], [2.36, 4.97, 20.84], [4.27, 9.96, 33.58], [5.32, 8.75, 31.43], [3.78, 8.46, 29.24], [4.2, 9.98, 27.02], [5.27, 8.79, 24.83], [3.73, 8.65, 22.73], [6.2, 1.76, 33.58], [0.16, 0.56, 31.43], [5.72, 0.27, 29.24], [6.12, 1.8, 27.02], [0.11, 0.63, 24.81], [5.93, 10.03, 22.48], [1.69, 0.85, 33.58], [2.74, 9.66, 31.43], [1.21, 9.37, 29.24], [1.61, 0.86, 27.08], [2.65, 9.68, 24.92], [1.25, 9.2, 21.65], [5.56, 4.49, 33.58], [6.6, 3.29, 31.43], [5.07, 3.0, 29.24], [5.45, 4.54, 27.0], [6.54, 3.37, 24.86], [4.1, 3.2, 21.71], [1.05, 3.58, 33.58], [2.1, 2.38, 31.43], [0.57, 2.09, 29.24], [0.96, 3.63, 27.07], [2.05, 2.37, 25.01], [6.45, 2.42, 22.51], [3.63, 2.67, 33.58], [4.67, 1.47, 31.43], [3.14, 1.18, 29.24], [3.58, 2.7, 27.03], [4.65, 1.5, 24.7], [2.72, 1.14, 22.82], [4.91, 7.22, 33.58], [5.96, 6.02, 31.43], [4.43, 5.73, 29.24], [4.83, 7.26, 27.01], [5.86, 6.01, 24.76], [4.3, 5.86, 22.55], [0.41, 6.31, 33.58], [1.45, 5.11, 31.43], [7.0, 4.82, 29.24], [0.29, 6.37, 27.04], [1.35, 5.21, 24.94], [6.75, 4.97, 21.81], [2.98, 5.4, 33.58], [4.03, 4.2, 31.43], [2.5, 3.91, 29.24], [2.91, 5.44, 27.03], [3.91, 4.2, 24.69], [1.79, 3.72, 22.86], [6.84, 9.05, 33.58], [0.81, 7.84, 31.43], [6.36, 7.55, 29.24], [6.77, 9.08, 27.04], [0.7, 7.87, 24.82], [6.32, 7.51, 22.58], [2.34, 8.14, 33.58], [3.38, 6.93, 31.43], [1.85, 6.64, 29.24], [2.24, 8.16, 27.05], [3.28, 6.97, 24.83], [1.65, 6.57, 22.65]], "largest_force_eV_per_A": 0.078}, "notes_on_the_results": {"warnings": ["The joined cell has rearranged, moving an atom of Ir in Ir by 1.3 Å, and another search could end elsewhere."]}, "run_times": ["structure search with the learned potential PET-MAD and D3 (138 atoms): 316 s on 16 vCPUs (AMD EPYC).", "r²SCAN+rVV10 relaxation of a slab in our DFT code, 7 runs (66 to 138 atoms): 67 to 430 s each on 16 vCPUs (AMD EPYC).", "r²SCAN+rVV10 single point of a slab in our DFT code, 3 runs (138 atoms): 254 to 330 s each on 60 vCPUs (Intel Xeon).", "r²SCAN+rVV10 single point of a slab in our DFT code, 4 runs (66 to 72 atoms): 63 to 142 s each on 16 vCPUs (AMD EPYC, Intel Xeon)."]}